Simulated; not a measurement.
{"material": "amorphous SiO₂/largely crystalline HfO₂ with an oxide layer of 75% Mg and 25% Ga", "family": "dipole layers between amorphous silica and largely crystalline hafnia", "design": {"dopant": "Ga", "codopant": "Mg", "share": 75}, "added_cations_1e14_per_cm2": {"Ga": 1.81, "Mg": 5.44}, "method": "Learned potentials made this structure. NEP89 quenched the two films, and PET-MAD relaxed them, and then, with every mass set to 25 u, melted the middle of the stack at 5000 K, held it at 3200 K for 4.5 ps, cooled it to 1400 K in 9 ps and then to 100 K, and relaxed it. r²SCAN at 500 eV (PAW, Γ point, dipole correction) then relaxed it for up to 12 steps, towards 0.12 eV/Å. Atoms tagged 0 stayed where the potentials put them, and those tagged 2 moved as one body. The undoped stacks' and crystalline oxides' values were calculated beforehand in the DFT code, with the same PAW files. A threshold shift is the vacuum step of a blank, which is the same stack with a layer of HfO₂, less this stack's.", "check_against_measurements": "This method missed its check: for six elements, differences between mean shifts were 0.32 V off, where 0.25 was allowed and predicting no change gives 0.44. That supports a large change's direction, and not its size. The other quantities are unchecked. No measured shift was compared for Ga.", "limits": "There is no silicon channel, gate metal or fixed charge, and the layer was put at the interface by hand. The potentials have no explicit long-range electrostatics. PET-MAD's energies favour large dipoles more than r²SCAN's do, so it probably exaggerates differences between layers. The slab's free faces can set its gap. The melt's height is fixed by an assumed volume for each oxide, which the added thickness mostly repeats.", "note": "This is one small glass. Its step scatters from glass to glass by 0.6 to 1.2 V, depending on the layer, so only the mean of many is a prediction. A state's shares are as the DFT code divides it among the atoms, and another division would give other shares.", "zero_of_the_shifts": "The blank only adds HfO₂ to HfO₂, which should shift nothing, yet its vacuum step lies 0.26 ± 0.05 V from that of the stack with no layer, for an unknown cause. So the zero of these shifts is unsure by about that much, and those from the blank were mostly more negative than the measured ones. This layer's mean shift is negative from the blank and positive from the stack with no layer, so the calculation doesn't show which way it moves a threshold.", "threshold_shift_of_all_cells_V": {"mean": -0.257, "standard_error": 0.077, "cells": 128, "mean_from_the_stack_with_no_layer": 0.007}, "r2SCAN": {"vacuum_step_hafnia_less_silica_eV": -2.241, "slab_gap_eV": 2.85, "highest_filled_state_shares": {"O": 0.95, "Si": 0.02, "Hf": 0.0, "Mg": 0.03, "Ga": 0.0}, "lowest_empty_state_shares": {"O": 0.51, "Si": 0.03, "Hf": 0.28, "Mg": 0.05, "Ga": 0.14}, "threshold_shift_V": 0.697, "largest_force_left_eV_per_angstrom": 0.112, "dopants": {"Ga": {"effective_coordination_number": 4.76, "oxygen_bond_angstrom": 1.94, "share_of_its_oxygens_on_Si": 0.44, "share_of_its_oxygens_on_Hf": 0.44}, "Mg": {"effective_coordination_number": 4.47, "oxygen_bond_angstrom": 2.043, "share_of_its_oxygens_on_Si": 0.48, "share_of_its_oxygens_on_Hf": 0.57}}, "Si_O_Si_bridges": 41, "oxygens_on_one_Si": 15, "O_O_bonds": 0}, "structure_from_the_learned_potentials": {"cell_angstrom": [10.5, 10.5, 28.0], "elements": "O Si Si Si O O O Si O O O O O O O Si O O Si Si O O Si O O Si O O Si O Si O Si O Si O O O Si O O O O O Si Si O O O Si O O O O Si O O Si O O O O O Si O Si O Si Si Si O O O O O Hf O Hf O O Hf Hf Hf Hf Hf O O O Hf O O O O Hf O Hf O O O O O O O O O O O O O Hf O Hf Hf O Hf Hf O O O O Hf Hf O O O Hf O O Hf O Hf Hf Hf O O O Hf O O O O Hf O O Mg Ga O O Mg Mg O Mg O O O Ga Mg O O Mg O", "tags": "11101010011010101100010010001110100001111110111101101010100001010011101011112111111121212122222122121222122212212221111121112221112222112212212111111111111111111", "positions_angstrom": [[5.175, 8.432, 14.687], [6.799, 9.779, 10.473], [6.815, 8.31, 14.66], [6.634, 8.382, 7.539], [5.932, 3.445, 11.03], [3.826, 2.789, 8.854], [8.289, 9.742, 11.016], [9.465, 2.589, 8.307], [0.504, 2.255, 7.843], [7.435, 7.484, 15.922], [0.682, 8.156, 10.735], [0.215, 10.23, 7.8], [5.677, 9.154, 11.425], [9.564, 5.928, 6.119], [6.344, 0.888, 10.254], [0.152, 10.073, 6.165], [6.752, 5.807, 11.439], [8.751, 5.261, 12.969], [8.408, 1.641, 5.87], [4.251, 2.934, 7.314], [5.741, 6.997, 7.541], [6.427, 1.435, 12.813], [5.97, 5.375, 7.462], [7.142, 5.053, 6.398], [0.662, 6.086, 12.746], [5.689, 0.572, 6.132], [8.088, 7.968, 6.996], [10.138, 7.206, 8.43], [0.296, 2.107, 10.921], [10.393, 3.543, 12.02], [5.904, 4.94, 10.388], [8.391, 1.663, 7.505], [3.255, 2.918, 10.402], [6.766, 9.087, 8.981], [2.854, 0.858, 6.178], [1.548, 0.157, 5.506], [4.211, 0.313, 5.462], [0.823, 0.612, 10.006], [0.424, 6.85, 9.78], [0.209, 1.16, 12.293], [4.643, 5.952, 10.046], [1.437, 9.699, 15.411], [3.255, 4.351, 11.208], [4.683, 4.481, 7.015], [10.014, 5.107, 11.974], [5.72, 4.461, 15.379], [4.57, 3.268, 15.287], [9.49, 2.401, 9.93], [3.076, 2.492, 6.253], [7.224, 5.792, 12.968], [1.901, 6.131, 9.677], [6.43, 4.784, 8.898], [9.921, 5.787, 10.534], [9.149, 4.119, 7.91], [1.162, 5.644, 14.263], [2.651, 0.53, 7.788], [2.895, 9.099, 13.398], [9.586, 7.378, 6.896], [9.504, 0.503, 5.471], [8.792, 3.213, 5.471], [6.974, 1.133, 5.281], [4.056, 1.831, 11.34], [6.045, 9.573, 6.626], [5.734, 1.846, 11.373], [5.433, 1.809, 7.168], [8.686, 4.574, 6.416], [7.134, 7.345, 13.386], [7.098, 0.877, 14.205], [3.169, 5.888, 10.683], [1.196, 0.878, 8.422], [1.665, 2.774, 10.337], [10.424, 8.464, 5.999], [8.453, 3.153, 19.016], [6.694, 1.582, 17.774], [3.298, 7.894, 16.852], [10.03, 9.376, 18.6], [10.164, 1.412, 20.904], [2.877, 3.873, 18.569], [4.679, 7.859, 19.047], [6.725, 5.92, 18.18], [4.863, 1.478, 16.859], [1.187, 6.549, 17.479], [10.295, 3.822, 18.559], [6.699, 10.252, 18.829], [6.664, 5.191, 22.292], [1.422, 5.236, 19.026], [4.916, 9.143, 22.657], [4.837, 3.238, 18.746], [4.916, 7.775, 21.186], [0.205, 9.028, 13.196], [3.16, 3.94, 20.706], [6.664, 6.659, 20.898], [10.168, 3.94, 20.709], [10.164, 5.189, 22.295], [3.162, 1.411, 20.901], [2.545, 3.577, 15.263], [4.911, 3.894, 22.657], [1.417, 9.14, 22.658], [6.245, 9.162, 17.326], [10.163, 6.659, 20.902], [4.653, 0.318, 18.746], [1.416, 3.893, 22.669], [1.413, 1.082, 22.719], [8.414, 1.086, 22.718], [1.586, 1.805, 14.689], [8.41, 6.338, 22.716], [6.671, 3.938, 20.709], [4.915, 1.084, 22.711], [2.373, 4.89, 16.82], [4.915, 2.525, 21.185], [6.672, 9.188, 20.703], [1.275, 0.944, 16.636], [1.413, 7.774, 21.183], [1.413, 6.336, 22.716], [8.415, 7.776, 21.184], [10.18, 8.849, 15.201], [9.889, 5.476, 17.53], [3.504, 10.461, 16.491], [1.433, 2.658, 19.129], [1.472, 7.94, 18.977], [10.164, 10.436, 22.289], [3.238, 9.315, 18.499], [10.14, 7.978, 17.066], [9.844, 10.428, 16.433], [3.166, 6.66, 20.902], [6.666, 10.44, 22.288], [10.166, 9.189, 20.702], [8.643, 0.276, 18.714], [6.71, 3.924, 18.412], [8.508, 8.077, 19.094], [1.413, 2.527, 21.193], [8.416, 2.529, 21.19], [3.163, 10.436, 22.288], [8.419, 3.894, 22.667], [1.427, 10.392, 18.348], [0.844, 6.928, 15.209], [3.163, 5.188, 22.293], [6.668, 1.41, 20.898], [2.873, 2.378, 17.032], [4.916, 6.336, 22.719], [8.418, 9.143, 22.659], [5.483, 7.28, 17.244], [3.163, 9.188, 20.701], [0.504, 4.234, 14.7], [8.451, 6.834, 17.551], [1.562, 7.942, 12.406], [7.611, 9.728, 14.346], [3.12, 7.035, 11.847], [10.119, 2.564, 13.844], [4.572, 8.286, 12.586], [6.811, 3.826, 16.406], [10.11, 9.837, 11.187], [5.025, 5.747, 16.038], [2.72, 5.254, 14.159], [6.356, 4.825, 13.929], [3.362, 9.002, 15.28], [1.537, 0.169, 13.488], [8.424, 1.708, 14.663], [10.385, 2.432, 17.046], [8.579, 1.488, 16.84], [5.9, 0.912, 15.291]]}, "structure_after_r2SCAN": {"cell_angstrom": [10.5, 10.5, 28.0], "elements": "O Si Si Si O O O Si O O O O O O O Si O O Si Si O O Si O O Si O O Si O Si O Si O Si O O O Si O O O O O Si Si O O O Si O O O O Si O O Si O O O O O Si O Si O Si Si Si O O O O O Hf O Hf O O Hf Hf Hf Hf Hf O O O Hf O O O O Hf O Hf O O O O O O O O O O O O O Hf O Hf Hf O Hf Hf O O O O Hf Hf O O O Hf O O Hf O Hf Hf Hf O O O Hf O O O O Hf O O Mg Ga O O Mg Mg O Mg O O O Ga Mg O O Mg O", "tags": "11101010011010101100010010001110100001111110111101101010100001010011101011112111111121212122222122121222122212212221111121112221112222112212212111111111111111111", "positions_angstrom": [[5.156, 8.542, 14.617], [6.776, 9.853, 10.43], [6.797, 8.442, 14.534], [6.634, 8.382, 7.539], [5.92, 3.516, 11.04], [3.826, 2.789, 8.854], [8.249, 9.838, 11.011], [9.465, 2.589, 8.307], [0.504, 2.255, 7.843], [7.42, 7.63, 15.801], [0.66, 8.203, 10.662], [0.215, 10.23, 7.8], [5.646, 9.275, 11.399], [9.564, 5.928, 6.119], [6.311, 0.957, 10.166], [0.152, 10.073, 6.165], [6.86, 5.877, 11.327], [8.776, 5.402, 12.966], [8.408, 1.641, 5.87], [4.251, 2.934, 7.314], [5.741, 6.997, 7.541], [6.465, 1.511, 12.714], [5.97, 5.375, 7.462], [7.142, 5.053, 6.398], [0.679, 6.164, 12.653], [5.689, 0.572, 6.132], [8.088, 7.968, 6.996], [10.138, 7.206, 8.43], [0.278, 2.145, 10.903], [10.356, 3.603, 11.989], [5.924, 4.993, 10.375], [8.391, 1.663, 7.505], [3.246, 2.956, 10.388], [6.766, 9.087, 8.981], [2.854, 0.858, 6.178], [1.548, 0.157, 5.506], [4.211, 0.313, 5.462], [0.834, 0.641, 10.01], [0.435, 6.863, 9.754], [0.16, 1.219, 12.273], [4.662, 6.004, 10.065], [1.399, 9.858, 15.274], [3.251, 4.395, 11.192], [4.683, 4.481, 7.015], [10.011, 5.17, 11.943], [5.74, 4.621, 15.262], [4.61, 3.408, 15.201], [9.469, 2.409, 9.926], [3.076, 2.492, 6.253], [7.249, 5.921, 12.873], [1.917, 6.162, 9.652], [6.43, 4.784, 8.898], [9.924, 5.804, 10.489], [9.149, 4.119, 7.91], [1.179, 5.774, 14.173], [2.651, 0.53, 7.788], [2.876, 9.219, 13.286], [9.586, 7.378, 6.896], [9.504, 0.503, 5.471], [8.792, 3.213, 5.471], [6.974, 1.133, 5.281], [4.051, 1.882, 11.339], [6.045, 9.573, 6.626], [5.726, 1.906, 11.307], [5.433, 1.809, 7.168], [8.686, 4.574, 6.416], [7.107, 7.476, 13.267], [7.1, 0.98, 14.112], [3.176, 5.93, 10.667], [1.196, 0.878, 8.422], [1.656, 2.817, 10.359], [10.424, 8.464, 5.999], [8.436, 3.352, 18.843], [6.656, 1.781, 17.616], [3.229, 8.031, 16.72], [9.997, 9.58, 18.427], [10.135, 1.637, 20.731], [2.861, 4.05, 18.404], [4.675, 8.065, 18.88], [6.71, 6.115, 18.046], [4.836, 1.621, 16.703], [1.205, 6.737, 17.334], [10.276, 4.011, 18.37], [6.669, 10.444, 18.669], [6.635, 5.416, 22.119], [1.418, 5.436, 18.871], [4.886, 9.368, 22.484], [4.82, 3.443, 18.6], [4.886, 8.0, 21.013], [0.184, 9.092, 13.092], [3.13, 4.165, 20.533], [6.634, 6.884, 20.725], [10.138, 4.165, 20.536], [10.134, 5.414, 22.122], [3.132, 1.636, 20.728], [2.574, 3.715, 15.118], [4.882, 4.118, 22.484], [1.387, 9.364, 22.485], [6.231, 9.366, 17.153], [10.134, 6.884, 20.729], [4.63, 0.5, 18.602], [1.387, 4.118, 22.496], [1.384, 1.307, 22.546], [8.384, 1.311, 22.545], [1.605, 1.945, 14.557], [8.381, 6.562, 22.543], [6.642, 4.163, 20.536], [4.886, 1.309, 22.538], [2.352, 5.039, 16.67], [4.885, 2.75, 21.012], [6.642, 9.413, 20.53], [1.25, 1.111, 16.491], [1.384, 7.999, 21.01], [1.383, 6.561, 22.543], [8.385, 8.001, 21.011], [10.137, 9.0, 15.077], [9.891, 5.656, 17.354], [3.475, 10.593, 16.36], [1.405, 2.854, 18.961], [1.455, 8.144, 18.833], [10.135, 10.661, 22.116], [3.203, 9.499, 18.345], [10.143, 8.148, 16.928], [9.822, 10.584, 16.318], [3.136, 6.885, 20.729], [6.637, 10.664, 22.115], [10.137, 9.414, 20.529], [8.612, 0.484, 18.568], [6.69, 4.118, 18.254], [8.473, 8.284, 18.92], [1.384, 2.752, 21.02], [8.387, 2.754, 21.018], [3.134, 10.661, 22.115], [8.39, 4.119, 22.494], [1.404, 10.584, 18.207], [0.842, 7.076, 15.082], [3.134, 5.413, 22.12], [6.638, 1.635, 20.725], [2.858, 2.532, 16.888], [4.886, 6.561, 22.546], [8.388, 9.368, 22.486], [5.489, 7.465, 17.082], [3.134, 9.413, 20.528], [0.53, 4.364, 14.612], [8.454, 6.997, 17.406], [1.549, 8.032, 12.306], [7.628, 9.843, 14.253], [3.11, 7.106, 11.802], [10.112, 2.669, 13.801], [4.528, 8.375, 12.504], [6.882, 4.041, 16.258], [10.071, 9.881, 11.124], [5.02, 5.889, 15.935], [2.745, 5.408, 14.064], [6.316, 4.976, 13.79], [3.312, 9.133, 15.156], [1.544, 0.29, 13.366], [8.407, 1.822, 14.588], [10.362, 2.605, 16.876], [8.554, 1.663, 16.716], [5.867, 1.006, 15.155]]}, "run_times": ["melt and quench of 2 cells with the learned potential PET-MAD, 64 runs (161 atoms): 2,047 to 5,762 s each on 4 vCPUs (AMD EPYC, Intel Xeon).", "r²SCAN relaxation, 128 runs (161 atoms): 95 to 1,109 s each on 16 vCPUs (AMD EPYC, Intel Xeon).", "HSE06 single point, 4 runs (161 atoms): 437 to 727 s each on 16 vCPUs (AMD EPYC, Intel Xeon)."]}